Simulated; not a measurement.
{"material": "amorphous La₀.₆Ba₀.₄O₁.₃ on 4H-SiC", "family": "amorphous insulators on GaN and silicon carbide", "design": {"channel": "4H-SiC", "host": "La", "guest": "Ba", "share": 0.4, "nitrogen": 0}, "what": "one periodic stack of amorphous La₀.₆Ba₀.₄O₁.₃ and 4H-SiC(0001), with two interfaces", "formula": "Ba15La22C120H24O60Si120", "method": "Quenched from the melt with the learned potential PET-MAD, and partly relaxed in r²SCAN with the channel's inner planes held. The barriers use this stack's line-up, HSE06 edges for the channel, and dielectric-dependent PBE0 edges for the vibrating glass. The channel is two mirrored halves, whose backs are capped with hydrogen and face each other across a gap.", "check_against_measurements": {"summary": "Barriers for holes were compared with 18 photoemission values from three groups, mostly of simple oxides on GaN. A change of insulator within one group's values was 0.63 eV off, against 1.03 eV for predicting no change, but among the metal oxides alone it was hardly better than predicting no change. Barriers for electrons failed the same check (1.6 eV off, no better than no change), and oxynitrides, the interface's own dipole and the other properties are unchecked.", "properties": {"barrier for holes": {"bar": "missed, with an error in a change of 0.63 eV, where 0.5 was allowed and predicting no change gives 1.03", "least_change_taken_as_resolved": "0.65 eV"}}, "failed": {"barrier for electrons": "an error in a change of 1.63 eV, against a bar of 0.50 and 1.60 for predicting no change"}}, "caveats": ["The hybrid's gaps of these glasses can miss those of real films by about 2 eV either way. Silica's is 9.9 eV against a measured 8.9 (Afanas'ev and Stesmans, 2000), and MgO's barriers on GaN are 2.3 eV for holes and 0.1 for electrons, against a measured 1.2 and 2.8 (Supardan and colleagues, 2019)."], "caution": "Some of these results are doubtful; see the notes after them.", "quench_ps": 13.8, "barriers_ev": {"electrons": 0.275, "holes": 1.097}, "r2scan_gap_at_one_k_point_ev": 1.357, "largest_force_left_ev_angstrom": 0.106, "structure_from_learned_potential": {"lattice_angstrom": [[9.228, 5.328, 0.0], [-9.228, 5.328, 0.0], [0.0, 0.0, 49.239]], "sites_fractional": [["Si", 0.9934, 0.4956, 0.5583], ["Si", 0.1635, 0.828, 0.5588], ["Si", 0.0009, 0.0038, 0.5587], ["Si", 0.1657, 0.3333, 0.5586], ["Si", 0.3376, 0.6668, 0.5599], ["Si", 0.335, 0.1705, 0.5579], ["Si", 0.5154, 0.5035, 0.5576], ["Si", 0.6694, 0.8397, 0.5568], ["Si", 0.4954, 0.9996, 0.5582], ["Si", 0.6642, 0.3325, 0.5465], ["Si", 0.8335, 0.6707, 0.5479], ["Si", 0.8337, 0.1674, 0.5578], ["C", 0.1656, 0.6624, 0.5457], ["C", 0.3296, 0.999, 0.5451], ["C", 0.1671, 0.1677, 0.5448], ["C", 0.3401, 0.5002, 0.5464], ["C", 0.4996, 0.8351, 0.5447], ["C", 0.4989, 0.3338, 0.5423], ["C", 0.668, 0.6723, 0.5424], ["C", 0.8359, 0.0033, 0.544], ["C", 0.6657, 0.1655, 0.5438], ["C", 0.8324, 0.5018, 0.5426], ["C", 0.0023, 0.8365, 0.5442], ["C", 0.9991, 0.334, 0.5445], ["Si", 0.1676, 0.6658, 0.5066], ["Si", 0.3321, 0.999, 0.5063], ["Si", 0.1662, 0.1668, 0.5062], ["Si", 0.3342, 0.5001, 0.5068], ["Si", 0.499, 0.8334, 0.5062], ["Si", 0.498, 0.333, 0.5042], ["Si", 0.6658, 0.668, 0.5043], ["Si", 0.8345, 0.0013, 0.5058], ["Si", 0.6662, 0.1649, 0.5047], ["Si", 0.8343, 0.5006, 0.5036], ["Si", 0.0014, 0.8353, 0.505], ["Si", 0.0008, 0.3335, 0.5061], ["C", 0.1667, 0.5, 0.4927], ["C", 0.3333, 0.8333, 0.4927], ["C", 0.1667, 1.0, 0.4927], ["C", 0.3333, 0.3333, 0.4927], ["C", 0.5, 0.6667, 0.4927], ["C", 0.5, 0.1667, 0.4927], ["C", 0.6667, 0.5, 0.4927], ["C", 0.8333, 0.8333, 0.4927], ["C", 0.6667, 1.0, 0.4927], ["C", 0.8333, 0.3333, 0.4927], ["C", 0.0, 0.6667, 0.4927], ["C", 0.0, 0.1667, 0.4927], ["Si", 0.1667, 0.5, 0.4543], ["Si", 0.3333, 0.8333, 0.4543], ["Si", 0.1667, 1.0, 0.4543], ["Si", 0.3333, 0.3333, 0.4543], ["Si", 0.5, 0.6667, 0.4543], ["Si", 0.5, 0.1667, 0.4543], ["Si", 0.6667, 0.5, 0.4543], ["Si", 0.8333, 0.8333, 0.4543], ["Si", 0.6667, 1.0, 0.4543], ["Si", 0.8333, 0.3333, 0.4543], ["Si", 0.0, 0.6667, 0.4543], ["Si", 0.0, 0.1667, 0.4543], ["C", 0.1667, 0.6667, 0.4415], ["C", 0.3333, 0.0, 0.4415], ["C", 0.1667, 0.1667, 0.4415], ["C", 0.3333, 0.5, 0.4415], ["C", 0.5, 0.8333, 0.4415], ["C", 0.5, 0.3333, 0.4415], ["C", 0.6667, 0.6667, 0.4415], ["C", 0.8333, 0.0, 0.4415], ["C", 0.6667, 0.1667, 0.4415], ["C", 0.8333, 0.5, 0.4415], ["C", 0.0, 0.8333, 0.4415], ["C", 0.0, 0.3333, 0.4415], ["Si", 0.1667, 0.6667, 0.4031], ["Si", 0.3333, 0.0, 0.4031], ["Si", 0.1667, 0.1667, 0.4031], ["Si", 0.3333, 0.5, 0.4031], ["Si", 0.5, 0.8333, 0.4031], ["Si", 0.5, 0.3333, 0.4031], ["Si", 0.6667, 0.6667, 0.4031], ["Si", 0.8333, 0.0, 0.4031], ["Si", 0.6667, 0.1667, 0.4031], ["Si", 0.8333, 0.5, 0.4031], ["Si", 0.0, 0.8333, 0.4031], ["Si", 0.0, 0.3333, 0.4031], ["C", 1.0, 0.5, 0.3905], ["C", 0.1667, 0.8333, 0.3905], ["C", 0.0, 0.0, 0.3905], ["C", 0.1667, 0.3333, 0.3905], ["C", 0.3333, 0.6667, 0.3905], ["C", 0.3333, 0.1667, 0.3905], ["C", 0.5, 0.5, 0.3905], ["C", 0.6667, 0.8333, 0.3905], ["C", 0.5, 1.0, 0.3905], ["C", 0.6667, 0.3333, 0.3905], ["C", 0.8333, 0.6667, 0.3905], ["C", 0.8333, 0.1667, 0.3905], ["Si", 1.0, 0.5, 0.352], ["Si", 0.1667, 0.8333, 0.352], ["Si", 0.0, 0.0, 0.352], ["Si", 0.1667, 0.3333, 0.352], ["Si", 0.3333, 0.6667, 0.352], ["Si", 0.3333, 0.1667, 0.352], ["Si", 0.5, 0.5, 0.352], ["Si", 0.6667, 0.8333, 0.352], ["Si", 0.5, 1.0, 0.352], ["Si", 0.6667, 0.3333, 0.352], ["Si", 0.8333, 0.6667, 0.352], ["Si", 0.8333, 0.1667, 0.352], ["C", 0.1667, 0.6667, 0.3392], ["C", 0.3333, 0.0, 0.3392], ["C", 0.1667, 0.1667, 0.3392], ["C", 0.3333, 0.5, 0.3392], ["C", 0.5, 0.8333, 0.3392], ["C", 0.5, 0.3333, 0.3392], ["C", 0.6667, 0.6667, 0.3392], ["C", 0.8333, 0.0, 0.3392], ["C", 0.6667, 0.1667, 0.3392], ["C", 0.8333, 0.5, 0.3392], ["C", 0.0, 0.8333, 0.3392], ["C", 0.0, 0.3333, 0.3392], ["H", 0.1667, 0.6667, 0.3175], ["H", 0.3333, 0.0, 0.3175], ["H", 0.1667, 0.1667, 0.3175], ["H", 0.3333, 0.5, 0.3175], ["H", 0.5, 0.8333, 0.3175], ["H", 0.5, 0.3333, 0.3175], ["H", 0.6667, 0.6667, 0.3175], ["H", 0.8333, 0.0, 0.3175], ["H", 0.6667, 0.1667, 0.3175], ["H", 0.8333, 0.5, 0.3175], ["H", 0.0, 0.8333, 0.3175], ["H", 0.0, 0.3333, 0.3175], ["Si", 0.0014, 0.5014, 0.0097], ["Si", 0.17, 0.8343, 0.9982], ["Si", 0.9968, 0.0005, 0.9986], ["Si", 0.164, 0.3303, 0.9994], ["Si", 0.328, 0.6564, 0.9996], ["Si", 0.333, 0.168, 0.9983], ["Si", 0.5023, 0.5001, 0.9995], ["Si", 0.663, 0.8343, 0.9983], ["Si", 0.5003, 0.0049, 0.9995], ["Si", 0.666, 0.3356, 0.9995], ["Si", 0.8396, 0.671, 0.9989], ["Si", 0.8329, 0.1786, 0.0005], ["C", 0.1688, 0.669, 0.0133], ["C", 0.3326, 0.0013, 0.0121], ["C", 0.1648, 0.1652, 0.0119], ["C", 0.333, 0.4956, 0.0128], ["C", 0.4952, 0.8312, 0.0113], ["C", 0.5001, 0.3337, 0.0124], ["C", 0.6699, 0.6698, 0.0115], ["C", 0.8304, 0.0044, 0.0113], ["C", 0.6653, 0.1702, 0.0132], ["C", 0.8332, 0.5015, 0.0131], ["C", 0.0033, 0.8362, 0.0118], ["C", 0.0026, 0.3348, 0.0143], ["Si", 0.1683, 0.6685, 0.0521], ["Si", 0.3329, 0.0006, 0.0506], ["Si", 0.1668, 0.1662, 0.0506], ["Si", 0.3338, 0.499, 0.051], ["Si", 0.4994, 0.8329, 0.0504], ["Si", 0.4994, 0.3327, 0.0508], ["Si", 0.6674, 0.6678, 0.0505], ["Si", 0.8324, 0.0003, 0.0504], ["Si", 0.6656, 0.1667, 0.0513], ["Si", 0.8321, 0.5003, 0.0521], ["Si", 0.0009, 0.8347, 0.0505], ["Si", 0.0006, 0.3324, 0.0526], ["C", 0.1667, 0.5, 0.0638], ["C", 0.3333, 0.8333, 0.0638], ["C", 0.1667, 1.0, 0.0638], ["C", 0.3333, 0.3333, 0.0638], ["C", 0.5, 0.6667, 0.0638], ["C", 0.5, 0.1667, 0.0638], ["C", 0.6667, 0.5, 0.0638], ["C", 0.8333, 0.8333, 0.0638], ["C", 0.6667, 1.0, 0.0638], ["C", 0.8333, 0.3333, 0.0638], ["C", 0.0, 0.6667, 0.0638], ["C", 0.0, 0.1667, 0.0638], ["Si", 0.1667, 0.5, 0.1023], ["Si", 0.3333, 0.8333, 0.1023], ["Si", 0.1667, 1.0, 0.1023], ["Si", 0.3333, 0.3333, 0.1023], ["Si", 0.5, 0.6667, 0.1023], ["Si", 0.5, 0.1667, 0.1023], ["Si", 0.6667, 0.5, 0.1023], ["Si", 0.8333, 0.8333, 0.1023], ["Si", 0.6667, 1.0, 0.1023], ["Si", 0.8333, 0.3333, 0.1023], ["Si", 0.0, 0.6667, 0.1023], ["Si", 0.0, 0.1667, 0.1023], ["C", 0.1667, 0.6667, 0.1151], ["C", 0.3333, 0.0, 0.1151], ["C", 0.1667, 0.1667, 0.1151], ["C", 0.3333, 0.5, 0.1151], ["C", 0.5, 0.8333, 0.1151], ["C", 0.5, 0.3333, 0.1151], ["C", 0.6667, 0.6667, 0.1151], ["C", 0.8333, 0.0, 0.1151], ["C", 0.6667, 0.1667, 0.1151], ["C", 0.8333, 0.5, 0.1151], ["C", 0.0, 0.8333, 0.1151], ["C", 0.0, 0.3333, 0.1151], ["Si", 0.1667, 0.6667, 0.1534], ["Si", 0.3333, 0.0, 0.1534], ["Si", 0.1667, 0.1667, 0.1534], ["Si", 0.3333, 0.5, 0.1534], ["Si", 0.5, 0.8333, 0.1534], ["Si", 0.5, 0.3333, 0.1534], ["Si", 0.6667, 0.6667, 0.1534], ["Si", 0.8333, 0.0, 0.1534], ["Si", 0.6667, 0.1667, 0.1534], ["Si", 0.8333, 0.5, 0.1534], ["Si", 0.0, 0.8333, 0.1534], ["Si", 0.0, 0.3333, 0.1534], ["C", 1.0, 0.5, 0.1661], ["C", 0.1667, 0.8333, 0.1661], ["C", 0.0, 0.0, 0.1661], ["C", 0.1667, 0.3333, 0.1661], ["C", 0.3333, 0.6667, 0.1661], ["C", 0.3333, 0.1667, 0.1661], ["C", 0.5, 0.5, 0.1661], ["C", 0.6667, 0.8333, 0.1661], ["C", 0.5, 1.0, 0.1661], ["C", 0.6667, 0.3333, 0.1661], ["C", 0.8333, 0.6667, 0.1661], ["C", 0.8333, 0.1667, 0.1661], ["Si", 1.0, 0.5, 0.2045], ["Si", 0.1667, 0.8333, 0.2045], ["Si", 0.0, 0.0, 0.2045], ["Si", 0.1667, 0.3333, 0.2045], ["Si", 0.3333, 0.6667, 0.2045], ["Si", 0.3333, 0.1667, 0.2045], ["Si", 0.5, 0.5, 0.2045], ["Si", 0.6667, 0.8333, 0.2045], ["Si", 0.5, 1.0, 0.2045], ["Si", 0.6667, 0.3333, 0.2045], ["Si", 0.8333, 0.6667, 0.2045], ["Si", 0.8333, 0.1667, 0.2045], ["C", 0.1667, 0.6667, 0.2173], ["C", 0.3333, 0.0, 0.2173], ["C", 0.1667, 0.1667, 0.2173], ["C", 0.3333, 0.5, 0.2173], ["C", 0.5, 0.8333, 0.2173], ["C", 0.5, 0.3333, 0.2173], ["C", 0.6667, 0.6667, 0.2173], ["C", 0.8333, 0.0, 0.2173], ["C", 0.6667, 0.1667, 0.2173], ["C", 0.8333, 0.5, 0.2173], ["C", 0.0, 0.8333, 0.2173], ["C", 0.0, 0.3333, 0.2173], ["H", 0.1667, 0.6667, 0.2391], ["H", 0.3333, 0.0, 0.2391], ["H", 0.1667, 0.1667, 0.2391], ["H", 0.3333, 0.5, 0.2391], ["H", 0.5, 0.8333, 0.2391], ["H", 0.5, 0.3333, 0.2391], ["H", 0.6667, 0.6667, 0.2391], ["H", 0.8333, 0.0, 0.2391], ["H", 0.6667, 0.1667, 0.2391], ["H", 0.8333, 0.5, 0.2391], ["H", 0.0, 0.8333, 0.2391], ["H", 0.0, 0.3333, 0.2391], ["O", 0.1119, 0.6744, 0.7698], ["O", 0.1152, 0.3712, 0.6518], ["Ba", 0.354, 0.6925, 0.6874], ["O", 0.8455, 0.2213, 0.9683], ["La", 0.1156, 0.7974, 0.8665], ["O", 0.8675, 0.5986, 0.657], ["La", 0.4067, 0.8145, 0.9378], ["O", 0.6612, 0.9407, 0.8518], ["O", 0.3564, 0.2481, 0.9092], ["O", 0.6025, 0.0602, 0.7259], ["O", 0.5433, 0.0868, 0.7832], ["O", 0.0692, 0.0639, 0.6556], ["La", 0.4644, 0.4966, 0.8128], ["O", 0.5013, 0.0142, 0.5909], ["O", 0.8555, 0.6629, 0.9664], ["La", 0.4782, 0.5312, 0.7391], ["O", 0.3671, 0.8747, 0.6509], ["Ba", 0.9451, 0.5056, 0.9441], ["O", 0.7068, 0.6676, 0.7161], ["Ba", 0.246, 0.0175, 0.626], ["O", 0.9908, 0.2289, 0.7108], ["O", 0.6965, 0.1223, 0.6497], ["La", 0.541, 0.2068, 0.9322], ["O", 0.5925, 0.6961, 0.6452], ["O", 0.0563, 0.9587, 0.8451], ["O", 0.6498, 0.3388, 0.7063], ["O", 0.3345, 0.2574, 0.8212], ["O", 0.8176, 0.163, 0.5903], ["O", 0.9466, 0.4804, 0.5898], ["Ba", 0.8139, 0.731, 0.6152], ["O", 0.51, 0.022, 0.9666], ["O", 0.7541, 0.365, 0.9047], ["O", 0.4494, 0.6441, 0.9111], ["La", 0.1118, 0.4939, 0.7462], ["La", 0.3513, 0.8965, 0.7522], ["Ba", 0.7817, 0.1111, 0.8057], ["O", 0.6369, 0.2426, 0.8446], ["O", 0.1404, 0.8133, 0.5912], ["O", 0.1433, 0.3207, 0.9667], ["Ba", 0.0136, 0.7742, 0.6984], ["La", 0.6319, 0.5235, 0.6777], ["O", 0.398, 0.4785, 0.6922], ["La", 0.3233, 0.4083, 0.936], ["La", 0.5005, 0.1021, 0.6836], ["O", 0.3022, 0.6253, 0.9671], ["Ba", 0.1294, 0.6156, 0.6249], ["O", 0.931, 0.0307, 0.7728], ["O", 0.2609, 0.4423, 0.7824], ["O", 0.919, 0.0592, 0.8977], ["O", 0.6552, 0.8362, 0.9647], ["La", 0.4111, 0.083, 0.8201], ["O", 0.373, 0.6854, 0.7391], ["Ba", 0.3783, 0.4424, 0.6231], ["O", 0.9561, 0.2584, 0.844], ["La", 0.7619, 0.17, 0.8751], ["O", 0.3212, 0.5371, 0.8461], ["La", 0.9764, 0.1669, 0.6246], ["La", 0.1944, 0.2508, 0.689], ["O", 0.3363, 0.1736, 0.9652], ["O", 0.9998, 0.9989, 0.5916], ["O", 0.6773, 0.8357, 0.5892], ["O", 0.1807, 0.8201, 0.9654], ["Ba", 0.6949, 0.6674, 0.9313], ["O", 0.9822, 0.9952, 0.9654], ["O", 0.0884, 0.5836, 0.7055], ["Ba", 0.1112, 0.5118, 0.8183], ["O", 0.68, 0.3526, 0.9667], ["O", 0.8861, 0.7204, 0.8915], ["O", 0.658, 0.6308, 0.8453], ["O", 0.4704, 0.2665, 0.6545], ["O", 0.9529, 0.609, 0.8392], ["La", 0.8178, 0.0488, 0.9401], ["O", 0.863, 0.2871, 0.7598], ["La", 0.8307, 0.8688, 0.8634], ["La", 0.1894, 0.1893, 0.7752], ["O", 0.3464, 0.6703, 0.593], ["O", 0.5743, 0.5105, 0.5883], ["O", 0.3629, 0.2019, 0.5898], ["O", 0.3116, 0.8416, 0.8394], ["La", 0.5569, 0.8848, 0.6249], ["O", 0.2837, 0.2781, 0.7347], ["O", 0.5042, 0.4983, 0.9663], ["O", 0.1524, 0.3273, 0.5914], ["La", 0.4328, 0.7525, 0.8683], ["O", 0.2634, 0.8001, 0.9012], ["O", 0.6144, 0.0326, 0.9137], ["Ba", 0.8924, 0.3661, 0.6801], ["La", 0.7418, 0.4847, 0.8627], ["Ba", 0.1451, 0.9791, 0.9317], ["O", 0.2362, 0.9975, 0.7823], ["Ba", 0.9845, 0.7899, 0.7932], ["O", 0.2911, 0.95, 0.7111], ["La", 0.6492, 0.2905, 0.7518], ["Ba", 0.6555, 0.2773, 0.6125], ["O", 0.5709, 0.4452, 0.7744], ["La", 0.8161, 0.0643, 0.7351], ["Ba", 0.1746, 0.2388, 0.863]]}, "structure_after_r2scan": {"lattice_angstrom": [[9.228, 5.328, 0.0], [-9.228, 5.328, 0.0], [0.0, 0.0, 49.239]], "sites_fractional": [["Si", 0.9938, 0.4948, 0.558], ["Si", 0.1631, 0.826, 0.5588], ["Si", 0.0012, 0.0025, 0.5585], ["Si", 0.166, 0.3324, 0.5585], ["Si", 0.3375, 0.6656, 0.5599], ["Si", 0.3348, 0.1692, 0.558], ["Si", 0.5156, 0.502, 0.5576], ["Si", 0.6702, 0.8387, 0.557], ["Si", 0.4952, 0.9985, 0.5584], ["Si", 0.6643, 0.3323, 0.5472], ["Si", 0.833, 0.669, 0.5476], ["Si", 0.835, 0.1668, 0.5579], ["C", 0.1661, 0.6617, 0.5456], ["C", 0.3294, 0.9979, 0.5452], ["C", 0.1674, 0.167, 0.5447], ["C", 0.34, 0.4992, 0.5464], ["C", 0.5001, 0.8344, 0.5449], ["C", 0.499, 0.3324, 0.5423], ["C", 0.668, 0.6711, 0.5424], ["C", 0.8361, 0.0025, 0.544], ["C", 0.6662, 0.1656, 0.5442], ["C", 0.8327, 0.5008, 0.5422], ["C", 0.0016, 0.8347, 0.5441], ["C", 0.9998, 0.3334, 0.5443], ["Si", 0.1678, 0.6654, 0.5068], ["Si", 0.3319, 0.9985, 0.5066], ["Si", 0.1663, 0.1666, 0.5064], ["Si", 0.3345, 0.4999, 0.507], ["Si", 0.4991, 0.8333, 0.5065], ["Si", 0.4979, 0.3325, 0.5043], ["Si", 0.6658, 0.668, 0.5043], ["Si", 0.8346, 0.0014, 0.506], ["Si", 0.6661, 0.165, 0.5049], ["Si", 0.8342, 0.5003, 0.5034], ["Si", 0.0011, 0.8349, 0.505], ["Si", 0.0011, 0.3333, 0.5062], ["C", 0.1667, 0.5, 0.4927], ["C", 0.3333, 0.8333, 0.4927], ["C", 0.1667, 1.0, 0.4927], ["C", 0.3333, 0.3333, 0.4927], ["C", 0.5, 0.6667, 0.4927], ["C", 0.5, 0.1667, 0.4927], ["C", 0.6667, 0.5, 0.4927], ["C", 0.8333, 0.8333, 0.4927], ["C", 0.6667, 1.0, 0.4927], ["C", 0.8333, 0.3333, 0.4927], ["C", 0.0, 0.6667, 0.4927], ["C", 0.0, 0.1667, 0.4927], ["Si", 0.1667, 0.5, 0.4543], ["Si", 0.3333, 0.8333, 0.4543], ["Si", 0.1667, 1.0, 0.4543], ["Si", 0.3333, 0.3333, 0.4543], ["Si", 0.5, 0.6667, 0.4543], ["Si", 0.5, 0.1667, 0.4543], ["Si", 0.6667, 0.5, 0.4543], ["Si", 0.8333, 0.8333, 0.4543], ["Si", 0.6667, 1.0, 0.4543], ["Si", 0.8333, 0.3333, 0.4543], ["Si", 0.0, 0.6667, 0.4543], ["Si", 0.0, 0.1667, 0.4543], ["C", 0.1667, 0.6667, 0.4415], ["C", 0.3333, 0.0, 0.4415], ["C", 0.1667, 0.1667, 0.4415], ["C", 0.3333, 0.5, 0.4415], ["C", 0.5, 0.8333, 0.4415], ["C", 0.5, 0.3333, 0.4415], ["C", 0.6667, 0.6667, 0.4415], ["C", 0.8333, 0.0, 0.4415], ["C", 0.6667, 0.1667, 0.4415], ["C", 0.8333, 0.5, 0.4415], ["C", 0.0, 0.8333, 0.4415], ["C", 0.0, 0.3333, 0.4415], ["Si", 0.1667, 0.6667, 0.4031], ["Si", 0.3333, 0.0, 0.4031], ["Si", 0.1667, 0.1667, 0.4031], ["Si", 0.3333, 0.5, 0.4031], ["Si", 0.5, 0.8333, 0.4031], ["Si", 0.5, 0.3333, 0.4031], ["Si", 0.6667, 0.6667, 0.4031], ["Si", 0.8333, 0.0, 0.4031], ["Si", 0.6667, 0.1667, 0.4031], ["Si", 0.8333, 0.5, 0.4031], ["Si", 0.0, 0.8333, 0.4031], ["Si", 0.0, 0.3333, 0.4031], ["C", 1.0, 0.5, 0.3905], ["C", 0.1667, 0.8333, 0.3905], ["C", 0.0, 0.0, 0.3905], ["C", 0.1667, 0.3333, 0.3905], ["C", 0.3333, 0.6667, 0.3905], ["C", 0.3333, 0.1667, 0.3905], ["C", 0.5, 0.5, 0.3905], ["C", 0.6667, 0.8333, 0.3905], ["C", 0.5, 1.0, 0.3905], ["C", 0.6667, 0.3333, 0.3905], ["C", 0.8333, 0.6667, 0.3905], ["C", 0.8333, 0.1667, 0.3905], ["Si", 1.0, 0.5, 0.352], ["Si", 0.1667, 0.8333, 0.352], ["Si", 0.0, 0.0, 0.352], ["Si", 0.1667, 0.3333, 0.352], ["Si", 0.3333, 0.6667, 0.352], ["Si", 0.3333, 0.1667, 0.352], ["Si", 0.5, 0.5, 0.352], ["Si", 0.6667, 0.8333, 0.352], ["Si", 0.5, 1.0, 0.352], ["Si", 0.6667, 0.3333, 0.352], ["Si", 0.8333, 0.6667, 0.352], ["Si", 0.8333, 0.1667, 0.352], ["C", 0.1667, 0.6667, 0.3392], ["C", 0.3333, 0.0, 0.3392], ["C", 0.1667, 0.1667, 0.3392], ["C", 0.3333, 0.5, 0.3392], ["C", 0.5, 0.8333, 0.3392], ["C", 0.5, 0.3333, 0.3392], ["C", 0.6667, 0.6667, 0.3392], ["C", 0.8333, 0.0, 0.3392], ["C", 0.6667, 0.1667, 0.3392], ["C", 0.8333, 0.5, 0.3392], ["C", 0.0, 0.8333, 0.3392], ["C", 0.0, 0.3333, 0.3392], ["H", 0.1667, 0.6667, 0.3175], ["H", 0.3333, 0.0, 0.3175], ["H", 0.1667, 0.1667, 0.3175], ["H", 0.3333, 0.5, 0.3175], ["H", 0.5, 0.8333, 0.3175], ["H", 0.5, 0.3333, 0.3175], ["H", 0.6667, 0.6667, 0.3175], ["H", 0.8333, 0.0, 0.3175], ["H", 0.6667, 0.1667, 0.3175], ["H", 0.8333, 0.5, 0.3175], ["H", 0.0, 0.8333, 0.3175], ["H", 0.0, 0.3333, 0.3175], ["Si", 0.0012, 0.5007, 0.0099], ["Si", 0.1693, 0.8338, 0.9981], ["Si", 0.997, 0.9996, 0.9987], ["Si", 0.1639, 0.3302, 0.9994], ["Si", 0.3279, 0.6559, 0.9999], ["Si", 0.3325, 0.167, 0.9983], ["Si", 0.5015, 0.499, 0.9995], ["Si", 0.6623, 0.832, 0.9985], ["Si", 0.499, 0.0022, 0.9994], ["Si", 0.6648, 0.3337, 0.9995], ["Si", 0.8396, 0.6698, 0.9989], ["Si", 0.8319, 0.1769, 0.0003], ["C", 0.1678, 0.668, 0.0134], ["C", 0.3325, 0.0005, 0.0121], ["C", 0.1646, 0.1648, 0.012], ["C", 0.3328, 0.4951, 0.0129], ["C", 0.4953, 0.8303, 0.0116], ["C", 0.4995, 0.3329, 0.0125], ["C", 0.6695, 0.6681, 0.0115], ["C", 0.8303, 0.0031, 0.0112], ["C", 0.6643, 0.1683, 0.0131], ["C", 0.8327, 0.5, 0.0131], ["C", 0.0027, 0.8354, 0.0119], ["C", 0.0016, 0.3341, 0.0142], ["Si", 0.1679, 0.6683, 0.0521], ["Si", 0.3328, 0.0005, 0.0504], ["Si", 0.1669, 0.1661, 0.0504], ["Si", 0.3338, 0.4986, 0.0509], ["Si", 0.4994, 0.8326, 0.0503], ["Si", 0.4992, 0.3323, 0.0506], ["Si", 0.6674, 0.6676, 0.0503], ["Si", 0.8321, 0.0002, 0.0502], ["Si", 0.6652, 0.1662, 0.051], ["Si", 0.832, 0.4998, 0.052], ["Si", 0.0009, 0.8347, 0.0504], ["Si", 0.0005, 0.3324, 0.0525], ["C", 0.1667, 0.5, 0.0638], ["C", 0.3333, 0.8333, 0.0638], ["C", 0.1667, 1.0, 0.0638], ["C", 0.3333, 0.3333, 0.0638], ["C", 0.5, 0.6667, 0.0638], ["C", 0.5, 0.1667, 0.0638], ["C", 0.6667, 0.5, 0.0638], ["C", 0.8333, 0.8333, 0.0638], ["C", 0.6667, 1.0, 0.0638], ["C", 0.8333, 0.3333, 0.0638], ["C", 0.0, 0.6667, 0.0638], ["C", 0.0, 0.1667, 0.0638], ["Si", 0.1667, 0.5, 0.1023], ["Si", 0.3333, 0.8333, 0.1023], ["Si", 0.1667, 1.0, 0.1023], ["Si", 0.3333, 0.3333, 0.1023], ["Si", 0.5, 0.6667, 0.1023], ["Si", 0.5, 0.1667, 0.1023], ["Si", 0.6667, 0.5, 0.1023], ["Si", 0.8333, 0.8333, 0.1023], ["Si", 0.6667, 1.0, 0.1023], ["Si", 0.8333, 0.3333, 0.1023], ["Si", 0.0, 0.6667, 0.1023], ["Si", 0.0, 0.1667, 0.1023], ["C", 0.1667, 0.6667, 0.1151], ["C", 0.3333, 0.0, 0.1151], ["C", 0.1667, 0.1667, 0.1151], ["C", 0.3333, 0.5, 0.1151], ["C", 0.5, 0.8333, 0.1151], ["C", 0.5, 0.3333, 0.1151], ["C", 0.6667, 0.6667, 0.1151], ["C", 0.8333, 0.0, 0.1151], ["C", 0.6667, 0.1667, 0.1151], ["C", 0.8333, 0.5, 0.1151], ["C", 0.0, 0.8333, 0.1151], ["C", 0.0, 0.3333, 0.1151], ["Si", 0.1667, 0.6667, 0.1534], ["Si", 0.3333, 0.0, 0.1534], ["Si", 0.1667, 0.1667, 0.1534], ["Si", 0.3333, 0.5, 0.1534], ["Si", 0.5, 0.8333, 0.1534], ["Si", 0.5, 0.3333, 0.1534], ["Si", 0.6667, 0.6667, 0.1534], ["Si", 0.8333, 0.0, 0.1534], ["Si", 0.6667, 0.1667, 0.1534], ["Si", 0.8333, 0.5, 0.1534], ["Si", 0.0, 0.8333, 0.1534], ["Si", 0.0, 0.3333, 0.1534], ["C", 1.0, 0.5, 0.1661], ["C", 0.1667, 0.8333, 0.1661], ["C", 0.0, 0.0, 0.1661], ["C", 0.1667, 0.3333, 0.1661], ["C", 0.3333, 0.6667, 0.1661], ["C", 0.3333, 0.1667, 0.1661], ["C", 0.5, 0.5, 0.1661], ["C", 0.6667, 0.8333, 0.1661], ["C", 0.5, 1.0, 0.1661], ["C", 0.6667, 0.3333, 0.1661], ["C", 0.8333, 0.6667, 0.1661], ["C", 0.8333, 0.1667, 0.1661], ["Si", 1.0, 0.5, 0.2045], ["Si", 0.1667, 0.8333, 0.2045], ["Si", 0.0, 0.0, 0.2045], ["Si", 0.1667, 0.3333, 0.2045], ["Si", 0.3333, 0.6667, 0.2045], ["Si", 0.3333, 0.1667, 0.2045], ["Si", 0.5, 0.5, 0.2045], ["Si", 0.6667, 0.8333, 0.2045], ["Si", 0.5, 1.0, 0.2045], ["Si", 0.6667, 0.3333, 0.2045], ["Si", 0.8333, 0.6667, 0.2045], ["Si", 0.8333, 0.1667, 0.2045], ["C", 0.1667, 0.6667, 0.2173], ["C", 0.3333, 0.0, 0.2173], ["C", 0.1667, 0.1667, 0.2173], ["C", 0.3333, 0.5, 0.2173], ["C", 0.5, 0.8333, 0.2173], ["C", 0.5, 0.3333, 0.2173], ["C", 0.6667, 0.6667, 0.2173], ["C", 0.8333, 0.0, 0.2173], ["C", 0.6667, 0.1667, 0.2173], ["C", 0.8333, 0.5, 0.2173], ["C", 0.0, 0.8333, 0.2173], ["C", 0.0, 0.3333, 0.2173], ["H", 0.1667, 0.6667, 0.2391], ["H", 0.3333, 0.0, 0.2391], ["H", 0.1667, 0.1667, 0.2391], ["H", 0.3333, 0.5, 0.2391], ["H", 0.5, 0.8333, 0.2391], ["H", 0.5, 0.3333, 0.2391], ["H", 0.6667, 0.6667, 0.2391], ["H", 0.8333, 0.0, 0.2391], ["H", 0.6667, 0.1667, 0.2391], ["H", 0.8333, 0.5, 0.2391], ["H", 0.0, 0.8333, 0.2391], ["H", 0.0, 0.3333, 0.2391], ["O", 0.1096, 0.6473, 0.7706], ["O", 0.12, 0.362, 0.6512], ["Ba", 0.3517, 0.6781, 0.6876], ["O", 0.8448, 0.2187, 0.9681], ["La", 0.1077, 0.7603, 0.8668], ["O", 0.8635, 0.5745, 0.6555], ["La", 0.4056, 0.802, 0.9367], ["O", 0.6548, 0.9166, 0.8522], ["O", 0.3533, 0.2311, 0.9092], ["O", 0.5983, 0.0388, 0.7253], ["O", 0.5364, 0.0653, 0.7833], ["O", 0.0682, 0.0521, 0.6554], ["La", 0.4616, 0.4683, 0.8121], ["O", 0.5009, 0.0123, 0.5911], ["O", 0.8574, 0.6601, 0.9665], ["La", 0.4843, 0.5155, 0.7392], ["O", 0.3608, 0.8584, 0.6501], ["Ba", 0.9423, 0.4968, 0.9438], ["O", 0.7108, 0.6394, 0.7154], ["Ba", 0.2479, 0.0106, 0.6257], ["O", 0.0226, 0.2318, 0.7147], ["O", 0.6892, 0.1133, 0.6494], ["La", 0.5418, 0.1969, 0.9327], ["O", 0.5906, 0.6867, 0.6446], ["O", 0.0613, 0.9322, 0.8465], ["O", 0.6566, 0.3198, 0.7051], ["O", 0.3301, 0.2279, 0.8189], ["O", 0.8198, 0.1623, 0.5904], ["O", 0.9431, 0.4789, 0.5892], ["Ba", 0.8119, 0.7248, 0.6161], ["O", 0.5069, 0.0135, 0.9664], ["O", 0.7544, 0.3479, 0.905], ["O", 0.4512, 0.6281, 0.9116], ["La", 0.1135, 0.4722, 0.7456], ["La", 0.3491, 0.8732, 0.752], ["Ba", 0.7742, 0.085, 0.8049], ["O", 0.6217, 0.2139, 0.8461], ["O", 0.1376, 0.8077, 0.5911], ["O", 0.1429, 0.322, 0.9667], ["Ba", 0.0088, 0.7516, 0.6989], ["La", 0.6308, 0.4996, 0.6778], ["O", 0.4009, 0.4691, 0.693], ["La", 0.3221, 0.395, 0.9362], ["La", 0.4949, 0.0833, 0.6844], ["O", 0.3009, 0.6249, 0.9676], ["Ba", 0.1261, 0.6073, 0.6251], ["O", 0.9279, 0.0109, 0.7717], ["O", 0.2671, 0.4155, 0.7798], ["O", 0.9117, 0.029, 0.8991], ["O", 0.6542, 0.831, 0.9649], ["La", 0.3984, 0.0486, 0.8203], ["O", 0.3733, 0.6659, 0.7393], ["Ba", 0.3772, 0.4379, 0.6232], ["O", 0.9482, 0.2251, 0.8435], ["La", 0.7508, 0.1441, 0.8744], ["O", 0.3107, 0.4986, 0.8452], ["La", 0.9824, 0.16, 0.6242], ["La", 0.2139, 0.2347, 0.6889], ["O", 0.3345, 0.1721, 0.9651], ["O", 0.0022, 0.996, 0.5913], ["O", 0.6795, 0.8325, 0.5893], ["O", 0.1794, 0.8195, 0.9655], ["Ba", 0.6971, 0.6611, 0.9314], ["O", 0.9832, 0.9934, 0.9655], ["O", 0.0867, 0.5676, 0.7055], ["Ba", 0.104, 0.4831, 0.8173], ["O", 0.6781, 0.3502, 0.9666], ["O", 0.8793, 0.694, 0.8908], ["O", 0.648, 0.6126, 0.8462], ["O", 0.4451, 0.2481, 0.6582], ["O", 0.9421, 0.5746, 0.8391], ["La", 0.8149, 0.0409, 0.9405], ["O", 0.8562, 0.2685, 0.7599], ["La", 0.8309, 0.8492, 0.8631], ["La", 0.1908, 0.1619, 0.7725], ["O", 0.346, 0.6679, 0.5929], ["O", 0.5767, 0.5088, 0.5882], ["O", 0.3625, 0.2007, 0.59], ["O", 0.3017, 0.8021, 0.8391], ["La", 0.5527, 0.8754, 0.6246], ["O", 0.3243, 0.2512, 0.734], ["O", 0.5032, 0.4976, 0.9664], ["O", 0.1533, 0.3271, 0.5913], ["La", 0.4287, 0.7157, 0.867], ["O", 0.2505, 0.7522, 0.9008], ["O", 0.609, 0.0179, 0.9139], ["Ba", 0.8982, 0.3471, 0.6807], ["La", 0.7316, 0.462, 0.8631], ["Ba", 0.1383, 0.9698, 0.9314], ["O", 0.2271, 0.9669, 0.782], ["Ba", 0.9761, 0.7555, 0.7931], ["O", 0.2862, 0.9225, 0.7107], ["La", 0.6407, 0.2724, 0.7517], ["Ba", 0.6632, 0.2712, 0.6128], ["O", 0.5946, 0.4477, 0.775], ["La", 0.822, 0.0596, 0.7349], ["Ba", 0.173, 0.2126, 0.8618]]}, "definitions": "The barrier for holes is the channel's valence edge less the insulator's, and that for electrons is the insulator's conduction edge less the channel's. By our own rule, the glass's valence edge passes over one filled level for every 20 anions, which in oxides usually puts it 0.2 to 0.7 eV under the highest, and with nitrogen can put it further. Its conduction edge passes over up to as many empty levels that are spread over fewer than ten atoms.", "notes_on_the_results": {"known_limit": "Against 12 measured cases on GaN and SiC, ten of this method's conduction edges were within about 0.8 eV, as often high as low. MgO's was about 3 eV too low, and that of an oxide of Al and Ti 1.5 eV too high. So a change in the barrier for electrons between insulators was no better than predicting none. "}, "run_times": ["r²SCAN and HSE06 on the channel's crystal (8 atoms): 8 s on 16 vCPUs (Intel Xeon).", "melt, quench and vibrations of the glass with PET-MAD, 6 runs (92 atoms): 1,150 to 1,596 s each on 4 vCPUs (AMD EPYC).", "r²SCAN relaxation of the glass in the DFT code, 6 runs (92 atoms): 134 to 683 s each on 16 vCPUs (AMD EPYC, Intel Xeon).", "levels of the glass in the DFT code, once with HSE06 and twice with dielectric-dependent PBE0, 6 runs (92 atoms): 277 to 799 s each on 16 vCPUs (AMD EPYC, Intel Xeon).", "melt and quench of the insulator on the channel with PET-MAD, 10 runs (265 atoms): 785 to 1,496 s each on 16 vCPUs (AMD EPYC, Intel Xeon).", "r²SCAN relaxation of the stack in the DFT code, 10 runs (361 atoms): 229 to 478 s each on 16 vCPUs (AMD EPYC, Intel Xeon)."]}